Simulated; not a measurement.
{"formula": "Mn3Fe2Nb(PO4)6", "space_group": "P1", "property": "orbital make-up of the electronic states", "method": {"name": "r²SCAN+U (U = 1.7 eV on Mn and 2.5 eV on Fe), with Löwdin's projections of the states", "program": "our DFT code", "known_error": "In our tests on eleven compounds of Cr to Ni, VASP's U, which acts on other orbitals than our DFT code's, gave the d states 1 to 9 points more of the valence edge, in one made the lowest empty state another band's, and moved the d states' centre up by up to 0.4 eV and the anion's p down by up to 0.6 in the five where those were compared, while another choice of orbitals often changes a share by 10 to 60% of itself."}, "notes": ["Our DFT code projects the states on free atoms' orbitals, made orthogonal by Löwdin's method, and our own script averages over energy, so counts and shares are approximate.", "A shell's centre is the mean energy of the middle 80% of its filled states, over all its element's atoms, and its marks are the means around their 10% and 90% points. Its count includes its share of the bonds, so a formally empty shell has one too.", "What a shell has below the lowest energy that is counted, as in the 2s bands of N, O and F, is left out, so its count can be short.", "Energies are from the valence-band top, and states are counted down to −12 eV. A shell may have gaps between its marks, so its centre is a mean and needn't be a level. Weight in a distant band can pull a mark far out, and the centre too.", "The U lowers the filled states of the shell that it acts on and raises the empty ones, so these figures depend on its size.", "The shares of the highest filled and the lowest empty state are means over any states that are degenerate with them. Those within 0.3 eV can differ, since a flatter band nearby can outweigh that state.", "The rest of the states lies in shells that aren't named, such as most elements' outer s, or in no orbital, as between the atoms. Most metals' empty p shells aren't projected on, so their neighbours' counts and shares take in part of that weight.", "The remaining notes are on the crystal's structure and ground state.", "In our tests on oxides, the gap in r²SCAN with a U missed measured ones by 0.5 eV on average, and was about as often too wide as too narrow.", "r²SCAN+U can choose the wrong magnetic order, or give one to a crystal that really has none.", "With a U, an order of the d orbitals can distort a crystal far more than it really does."], "caution": "The crystal's structure or ground state is in some doubt; see the notes after the results.", "values": {"filled_shells": {"Mn 3d": {"electrons_per_atom": 4.8, "centre_eV": -4.01, "lower_mark_eV": -7.0, "upper_mark_eV": -1.2}, "Fe 3d": {"electrons_per_atom": 6.1, "centre_eV": -3.37, "lower_mark_eV": -6.0, "upper_mark_eV": -0.4}, "Nb 4d": {"electrons_per_atom": 2.5, "centre_eV": -6.06, "lower_mark_eV": -9.7, "upper_mark_eV": -2.8}, "P 3p": {"electrons_per_atom": 1.0, "centre_eV": -6.28, "lower_mark_eV": -7.9, "upper_mark_eV": -3.2}, "O 2p": {"electrons_per_atom": 5.1, "centre_eV": -4.13, "lower_mark_eV": -7.9, "upper_mark_eV": -1.6}}, "shares_within_0.3_eV_of_the_valence_band_top_percent": {"Fe 3d": 93, "O 2p": 4, "Mn 3d": 1, "the rest": 2}, "shares_within_0.3_eV_of_the_conduction_band_bottom_percent": {"Mn 3d": 61, "O 2p": 25, "P 3p": 2, "Nb 4d": 1, "the rest": 11}, "shares_of_the_highest_filled_state_percent": {"Fe 3d": 93, "O 2p": 4, "Mn 3d": 1, "the rest": 2}, "shares_of_the_lowest_empty_state_percent": {"Mn 3d": 63, "O 2p": 22, "P 3p": 3, "Nb 4d": 1, "the rest": 11}}, "structure": {"cell": {"a": 8.238, "b": 8.514, "c": 8.633, "alpha": 60.82, "beta": 62.09, "gamma": 89.42}, "sites": [["Mn", "1a", 0, 0, 0], ["Mn", "1a", 0.1359, 0.6974, 0.5899], ["Mn", "1a", 0.5053, 0.4986, 0.9981], ["Fe", "1a", 0.0858, 0.378, 0.2552], ["Fe", "1a", 0.5721, 0.851, 0.2904], ["Nb", "1a", 0.6398, 0.211, 0.5767], ["P", "1a", 0.2921, 0.3951, 0.504], ["P", "1a", 0.317, 0.8092, 0.788], ["P", "1a", 0.3285, 0.1098, 0.074], ["P", "1a", 0.8146, 0.8793, 0.8067], ["P", "1a", 0.8187, 0.6064, 0.501], ["P", "1a", 0.8256, 0.3082, 0.0838], ["O", "1a", 0.0029, 0.4599, 0.8916], ["O", "1a", 0.0135, 0.6678, 0.4638], ["O", "1a", 0.126, 0.247, 0.7119], ["O", "1a", 0.1401, 0.0397, 0.107], ["O", "1a", 0.1425, 0.855, 0.9058], ["O", "1a", 0.2742, 0.4175, 0.3264], ["O", "1a", 0.3131, 0.6186, 0.9536], ["O", "1a", 0.3152, 0.2786, 0.0975], ["O", "1a", 0.3303, 0.5883, 0.4761], ["O", "1a", 0.3325, 0.7979, 0.6092], ["O", "1a", 0.3804, 0.962, 0.2192], ["O", "1a", 0.4829, 0.3412, 0.48], ["O", "1a", 0.4908, 0.1789, 0.8432], ["O", "1a", 0.4994, 0.9677, 0.6732], ["O", "1a", 0.6303, 0.7305, 0.923], ["O", "1a", 0.6368, 0.351, 0.117], ["O", "1a", 0.6545, 0.5326, 0.7176], ["O", "1a", 0.7833, 0.7581, 0.338], ["O", "1a", 0.8072, 0.1153, 0.1086], ["O", "1a", 0.8084, 0.9013, 0.9765], ["O", "1a", 0.8153, 0.0748, 0.6454], ["O", "1a", 0.8344, 0.4402, 0.4615], ["O", "1a", 0.8384, 0.2758, 0.2761], ["O", "1a", 0.9925, 0.8439, 0.6769]], "relaxed_in": "r²SCAN+U (U = 1.7 eV on Mn and 2.5 eV on Fe)", "starting_structure": "a calculated one from the Materials Project"}, "ground_state": {"method": "r²SCAN+U", "program": "our DFT code", "energy_above_hull_meV_per_atom": 65, "magnetic_order": "antiferromagnetic"}, "notes_on_the_results": {"notes": ["The remaining notes are on the crystal's structure and ground state.", "The crystal's relaxation began in space group R3 with 36 atoms in the primitive cell, and didn't keep that symmetry.", "The electrons with a U may settle in several states, and this is the lowest that a search found in this cell."]}, "run_times": {"this_property": ["Our DFT code, r²SCAN+U single point with density of states (72 atoms, 48 k-points, 245-point k-mesh for the density of states, spin-polarised): 57 min on 16 vCPUs (AMD EPYC)."]}}